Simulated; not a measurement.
{"formula": "Y2FeGaC", "space_group": "P4/mmm", "property": "orbital make-up of the electronic states", "method": {"name": "r²SCAN, with Löwdin's projections of the states", "program": "our DFT code", "known_error": "In our tests on 61 crystals, our DFT code and VASP agreed within 0.05 eV on a centre and 1 point on a share nine times in ten, but another choice of orbitals often changes a share by 10 to 60% of itself, and typically moves a centre by 0.1 eV, or by 0.3 for an early metal's d and 0.7 for a metal's p."}, "notes": ["Our DFT code projects the states on free atoms' orbitals, made orthogonal by Löwdin's method, and our own script averages over energy, so counts and shares are approximate.", "A shell's centre is the mean energy of the middle 80% of its filled states, over all its element's atoms, and its marks are the means around their 10% and 90% points. Its count includes its share of the bonds, so a formally empty shell has one too.", "Energies are from the Fermi level, and states are counted down to −12 eV, or −17 for Y 4d, Ga 4s, Ga 4p and C 2p. A shell may have gaps between its marks, so its centre is a mean and needn't be a level. Weight in a distant band can pull a mark far out, and the centre too.", "Densities of states are of both spins, and are converged to about 5%, except beside narrow peaks and in dips. Those at the Fermi level are averaged over about 0.1 eV, so beside a steep edge they take in its tail.", "The rest of the states lies in shells that aren't named, such as most elements' outer s, or in no orbital, as between the atoms. Most metals' empty p shells aren't projected on, so their neighbours' counts and shares take in part of that weight.", "The d shell of Y is wide enough to take in part of the neighbours' states, so its weight in the filled states and at the Fermi level can be too high.", "The remaining notes are on the crystal's structure and ground state.", "r²SCAN puts the magnetic metals Cr, Fe and Co too low in energy beside many of their compounds, so one that has been made can seem unstable, most of all where that element is among its competing phases.", "r²SCAN can give a metal moments that are too large, or that the real one lacks, and can choose the wrong order."], "values": {"filled_shells": {"Y 4d": {"electrons_per_atom": 2.0, "centre_eV": -2.43, "lower_mark_eV": null, "upper_mark_eV": -0.5}, "Fe 3d": {"electrons_per_atom": 6.6, "centre_eV": -2.43, "lower_mark_eV": -4.5, "upper_mark_eV": -0.7}, "Ga 4s": {"electrons_per_atom": 1.2, "centre_eV": -6.3, "lower_mark_eV": -7.0, "upper_mark_eV": -4.2}, "Ga 4p": {"electrons_per_atom": 2.4, "centre_eV": -1.71, "lower_mark_eV": -3.7, "upper_mark_eV": -0.4}, "C 2p": {"electrons_per_atom": 3.5, "centre_eV": -3.03, "lower_mark_eV": -4.9, "upper_mark_eV": -1.2}}, "states_at_the_fermi_level_per_eV_per_atom": 0.42, "mean_states_per_eV_per_atom_in_ranges_from_the_fermi_level": {"−1.5 to 0 eV": 0.63, "−0.3 to 0 eV": 0.43, "0 to 0.3 eV": 0.44, "0 to 1.5 eV": 0.46}, "shares_at_the_fermi_level_percent": {"Y 4d": 43, "Ga 4p": 22, "Fe 3d": 20, "C 2p": 8, "Ga 4s": 1, "the rest": 5}, "states_at_the_fermi_level_per_eV_per_atom_of_its_element": {"Y 4d": 0.45, "Fe 3d": 0.41, "Ga 4s": 0.021, "Ga 4p": 0.47, "C 2p": 0.18}}, "structure": {"cell": {"a": 4.98, "c": 3.756}, "sites": [["Y", "2e", 0, 0.5, 0.5], ["Fe", "1a", 0, 0, 0], ["Ga", "1c", 0.5, 0.5, 0], ["C", "1b", 0, 0, 0.5]], "relaxed_in": "r²SCAN", "starting_structure": "a calculated one from the Alexandria database"}, "ground_state": {"method": "r²SCAN", "program": "our DFT code", "energy_above_hull_meV_per_atom": 30, "magnetic_order": "antiferromagnetic"}, "notes_on_the_results": {"notes": ["Part of Y 4d lies far down, among the s bands, which pull its lower mark down to −7.2 eV, so that isn't given as a value.", "Within 1.5 eV of the Fermi level the density of states, per eV and atom and averaged over about 0.1 eV, is highest (0.99) at the upper end of that range. Within 1.5 eV of the Fermi level it is lowest (0.25) at +1.05 eV."]}, "run_times": {"this_property": ["Our DFT code, r²SCAN single point with density of states (10 atoms, 252 k-points, 1,573-point k-mesh for the density of states, spin-polarised): 25 s on 16 vCPUs (AMD EPYC)."]}}